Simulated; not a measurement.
{"formula": "AgCuGa2Se4", "space_group": "I-4", "property": "infrared spectrum", "method": {"name": "r²SCAN, from the harmonic vibrations at Γ and the Born charges", "program": "dft", "known_error": "In our tests of r²SCAN on 200 measured infrared and Raman lines of 41 crystals, half of the frequencies were within 1.6% and nine in ten within 7%, soft ones worst, but no intensity was compared with a measurement."}, "notes": ["By symmetry, the optical modes are 3A, seen in Raman spectra alone; and 6B + 6E, seen in both Raman and infrared spectra.", "The lines are at their harmonic, transverse frequencies. Stability away from Γ wasn't calculated. Intensities are areas, averaged over directions and for a mole of the formula as it's written. A relative one has the largest as 100, and is null where symmetry forbids the line. Brackets give the direction of the field that is absorbed. Only the main shares of the kinetic energy are given. A line with no motion named may still stretch bonds.", "The remaining notes are on the crystal's structure and ground state.", "r²SCAN puts Cu's and Ag's filled d levels too high, so such a compound's gap is typically 0.6 to 1.1 eV too narrow, and can close."], "caution": "Some of these results are doubtful; see the notes after them.", "structure": {"cell": {"a": 5.786, "c": 11.139}, "sites": [["Ag", "2a", 0, 0, 0], ["Cu", "2c", 0, 0.5, 0.25], ["Ga", "2b", 0, 0, 0.5], ["Ga", "2d", 0, 0.5, 0.75], ["Se", "8g", 0.2351, 0.2361, 0.3682]], "relaxed_in": "r²SCAN", "starting_structure": "a calculated one from the Materials Project"}, "values": {"infrared_active_lines": 12, "strongest_line_cm-1": null}, "ground_state": {"method": "r²SCAN", "program": "dft", "energy_above_hull_meV_per_atom": 11, "magnetic_order": "none"}, "notes_on_the_results": {"notes": ["The response to a field didn't converge with the k-points. The DFT code puts the error of ε∞ at 1. So the spectrum's numbers are only as calculated, and none but the number of lines counts as a value.", "The Born charges, as means over directions and each element's atoms, are 1.11 for Ag, 1.00 for Cu, 2.71 for Ga and −1.88 for Se.", "The highest longitudinal wave lies at 264 cm⁻¹."]}, "run_times": {"this_property": ["r²SCAN DFPT Γ-point phonons, permittivity and Born charges with their ground state (8 atoms, 200 k-points, 800-point k-mesh for the field's response in a reduced basis): 9.3 min on 16 vCPUs (AMD EPYC).", "r²SCAN DFPT permittivity and Born charges with their ground state (8 atoms, 800 k-points, 2,560-point k-mesh for the field's response in a reduced basis): 16 min on 32 vCPUs (AMD EPYC).", "Together these used 11 vCPU-hours."]}}